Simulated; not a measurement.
{"formula": "YAg2InS4", "space_group": "Imma", "property": "effective masses", "method": {"name": "r²SCAN without spin–orbit coupling or phonons, as the bare bands' conductivity masses, averaged over each edge's carriers at 300 K", "program": "The DFT code and BoltzTraP2 26.3.1"}, "notes": ["A carrier's mass is the harmonic mean over directions.", "The distance to the next band is the least at one k-point, among the states within 0.1 eV of the edge.", "Coordinates of k are in the reciprocal axes of the conventional cell.", "The remaining notes are on the crystal's structure and ground state.", "r²SCAN puts Cu's and Ag's filled d levels too high, so such a compound's gap is typically 0.6 to 1.1 eV too narrow, and can close."], "caution": "Some of these results are doubtful; see the notes after them.", "values": {"electron_mass_mₑ": 0.3, "electron_masses_by_direction_mₑ": {"along a": 0.25, "along c": 0.29, "along b": 0.38}, "electron_density_of_states_mass_mₑ": 0.31, "effective_density_of_conduction_states_at_300_K_per_cm3": 4.3e+18, "conduction_bottom_at": "Γ", "distance_to_the_next_conduction_band_eV": 0.02, "hole_mass_mₑ": 0.71, "hole_masses_by_direction_mₑ": {"along c": 0.41, "along a": 1.1, "along b": 1.1}, "hole_density_of_states_mass_mₑ": 1.4, "effective_density_of_valence_states_at_300_K_per_cm3": 4.3e+19, "valence_top_at": "zone-boundary point k = (0.5, 0, 0.5)", "distance_to_the_next_valence_band_eV": 0.08}, "structure": {"cell": {"a": 7.635, "b": 8.016, "c": 10.884}, "sites": [["Ag", "4a", 0, 0, 0], ["Ag", "4c", 0.25, 0.25, 0.25], ["Y", "4b", 0, 0, 0.5], ["In", "4d", 0.25, 0.25, 0.75], ["S", "8h", 0, 0.0234, 0.7519], ["S", "8i", 0.2444, 0.25, 0.4969]], "relaxed_in": "r²SCAN", "starting_structure": "a calculated one from the Alexandria database"}, "ground_state": {"method": "r²SCAN", "program": "dft", "energy_above_hull_meV_per_atom": 61, "magnetic_order": "none"}, "notes_on_the_results": {"notes": ["The gap of these bands, 0.51 eV, is well under HSE06's with spin–orbit coupling, 1.05, so a light band's mass is probably too light."], "on_the_method": {"known_error": "These bands' gap is far from HSE06's, which our tests don't cover, and a light band's mass can then be off by a factor of two or more."}}, "run_times": {"this_property": ["r²SCAN single point with band energies, 6 runs (16 atoms, 4×4×4 k-mesh): from 7 s (bands at 38 k-points) to 21 s (bands at 320 k-points) on 16 vCPUs, summing to 1.7 min.", "BoltzTraP2, band interpolation and Boltzmann transport (16 atoms, 6 bands, 757 irreducible k-points): 21 s on 4 vCPUs (AMD EPYC).", "Together these used 28 vCPU-minutes."]}}